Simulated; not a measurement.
{"formula": "GaSbS", "space_group": "Cmc2_1", "property": "plasma frequency and Fermi velocity", "method": {"name": "r²SCAN+rVV10", "program": "The DFT code and BoltzTraP2 26.3.1", "known_error": "In our tests on 28 metals, its plasma frequencies missed the measured ones by 13% in the median and were mostly too high, most of all in the magnets Fe and FeSn, at 1.7 and 2.6 times the measured."}, "notes": ["BoltzTraP2 interpolated the bands from 12000 irreducible k-points. The sums over the Fermi surface are at 300 K, without spin–orbit coupling. The plasma frequency is Drude's, unscreened. All electrons are taken to have one mean free path λ, which isn't calculated. Correlations that make electrons heavier are left out."], "caution": "Some of these results are doubtful; see the notes after them.", "structure": {"cell": {"a": 3.425, "b": 14.968, "c": 5.945}, "sites": [["Ga", "4a", 0, 0.1912, 0], ["Sb", "4a", 0, 0.0158, 0.0378], ["S", "4a", 0, 0.2159, 0.6046]], "relaxed_in": "r²SCAN+rVV10", "starting_structure": "a calculated one from the Alexandria database"}, "values": {"plasma_frequency_eV": 5.29, "rms_fermi_velocity_1e5_m_per_s": 13.9, "resistivity_times_mean_free_path_1e-16_ohm_m2": 24.9, "lowest_plasma_frequency_eV": null, "highest_plasma_frequency_eV": 6.52, "resistivity_times_mean_free_path_along_best_axis_1e-16_ohm_m2": 15.7, "resistivity_times_mean_free_path_along_worst_axis_1e-16_ohm_m2": null}, "ground_state": {"method": "r²SCAN+rVV10", "program": "dft", "energy_above_hull_meV_per_atom": 98, "magnetic_order": "none"}, "notes_on_the_results": {"notes": ["The plasma frequency is 6.52 eV along a, 6.41 along c and 0.49 along b, with a root mean square of 5.29. On their own k-mesh, these sums have 0.14 states per eV and atom at the Fermi level.", "The resistivity times λ is 15.7 × 10⁻¹⁶ Ω m² along a, 17.8 along c and 2400 along b, with a harmonic mean of 24.9. A product of over 999 isn't given as a value, since it is only rough, and the k-mesh's noise can make it far too low.", "The figures for the poorest direction aren't settled, since a plasma frequency differs by 0.15 eV between the two densest k-meshes that were used."]}, "run_times": {"this_property": ["r²SCAN+rVV10 single point with band energies (6 atoms, 320 k-points, bands at 98 k-points): 18 s on 4 vCPUs (AMD EPYC).", "r²SCAN+rVV10 single point with band energies, 14 runs (6 atoms, 320 k-points): from 7 s (bands at 320 k-points) to 40 s (bands at 3,000 k-points) on 16 vCPUs (AMD EPYC), summing to 5.2 min.", "BoltzTraP2, band interpolation and Boltzmann transport, 4 runs (6 atoms, 3 bands): from 10 s (98 irreducible k-points) to 18 s (1,610 irreducible k-points) on 4 vCPUs (AMD EPYC), summing to 49 s.", "BoltzTraP2, band interpolation and Boltzmann transport, 2 runs (6 atoms, 3 bands): 67 s (4,140 irreducible k-points) and 9.3 min (12,000 irreducible k-points) on 32 vCPUs (Intel Xeon).", "Together these used 7.0 vCPU-hours."]}}